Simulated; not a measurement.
{"formula": "Ag2TiF8", "space_group": "P-3m1", "property": "band gap", "method": {"name": "HSE06, without phonons or spin–orbit coupling", "program": "dft", "known_error": "We have no test on such magnets, and in our tests on 44 magnetic insulators of 3d metals HSE06 missed the measured gap by 0.7 eV on average."}, "notes": ["Whether the gap is direct is judged in the zone of the magnetic cell, which is twice as large as the crystal's primitive cell and folds its bands.", "The remaining notes are on the crystal's structure and ground state.", "r²SCAN can choose the wrong magnetic order, or give one to a crystal that really has none."], "structure": {"cell": {"a": 6.531, "c": 4.146}, "sites": [["Ag", "2d", "1/3", "2/3", 0.2469], ["Ti", "1a", 0, 0, 0], ["F", "2d", "1/3", "2/3", 0.7472], ["F", "6i", 0.1384, 0.8616, 0.2461]], "relaxed_in": "r²SCAN", "starting_structure": "a calculated one from the Alexandria database"}, "values": {"band_gap_eV": 2.71, "gap_type": "indirect", "least_direct_gap_eV": 2.78, "sizes_of_the_largest_moments_within_atomic_spheres_μB": {"Ag": 0.58}}, "ground_state": {"method": "r²SCAN", "program": "dft", "energy_above_hull_meV_per_atom": 70, "band_gap_eV": 0.82, "magnetic_order": "antiferromagnetic"}, "run_times": {"this_property": ["HSE06 single point with band energies (22 atoms, 36 k-points, bands at 5 k-points, spin-polarised): 2.0 min on 16 vCPUs (Intel Xeon)."]}}